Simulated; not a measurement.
{"property": "charge levels of a point defect", "host": "rhombohedral LaAlO₃", "formula": "LaAlO3", "space_group": "R-3c", "defect": "F on a site of O", "symbol": "F_O", "method": "The defects' values and the gaps are calculated by DFT, and not measured. The main ones are the hybrid HSE06's, with PBE0's and r²SCAN's beside them where those were obtained. The program is the DFT code, a plane-wave PAW code, at 420 eV, with one mean-value k-point in each supercell. In every functional the cell is held at r²SCAN's lattice, and the host's sites and the distances between them are r²SCAN's. At each charge r²SCAN relaxed many starts in the small cell (sites, bonds made or broken, spins and random moves), and the best of those in the main cell. HSE06 then relaxed the best few at the charges that might be stable, with further starts where a carrier might settle on one atom. PBE0, whose gap is wider, relaxed HSE06's lowest states again. Charged cells have Kumagai and Oba's correction (Phys. Rev. B 89, 195205), by our own code, with the static permittivity. Band edges are the perfect crystal's in the same functional, a hybrid's from a coarse mesh plus r²SCAN's change to a fine one, and they aren't shifted to the measured gap. As a check of the size, r²SCAN's lowest structures were relaxed again in the large cell. There is no spin–orbit coupling, dispersion term or vibrational energy. Each run's spin is collinear and fixed. Open shells with no net spin were tried only on dangling bonds in a covalent crystal, or where some moments had turned over by themselves. Holes on separate anions were mostly tried only with parallel spins, so their net spin is undecided.", "known_error": "Against 60 measured levels of pairs, most of them in Si and none a deep one in an oxide, this method's HSE06 missed by 0.09 eV on average and by at most 0.42, so close levels or spins may be in the wrong order, and 14 of the 60 came out metastable or at or beyond a band's edge. Against 18 measured binding energies HSE06 missed by 0.21 eV on average and by at most 0.74, nearly always binding too strongly. Other functionals' values weren't checked against measurements. Levels in wide-gap oxides and nitrides are probably less sure, since they move with the share of exact exchange. The large cell moved about 95% of r²SCAN's levels and bindings by 0.09 eV or less, though it tends to move a layered host's further. Searching 61 defects again, with three times the random moves, found a lower state in HSE06 for 5 of them, by 0.2 to 0.5 eV, and at 7 of 183 stable charges.", "definitions": "Each charge has the lowest sites, shape and spin that were found for it, so a level may join states on unlike sites. Levels are thermodynamic. Stable charges, structures and unlabelled values are HSE06's. A level at or just beyond an edge is of a localised state, and may lie inside the real gap, above all where HSE06's is too narrow. Another functional's values are for the same charges, from its own valence band, and may lie outside its own gap. They're left out where no such state was obtained in it, or its lowest isn't counted. A state isn't counted if a carrier has over 30% of its weight spread on the far half of the atoms, so shallow, hydrogen-like levels are missing, and such a donor or acceptor shows as charged across the gap. Nor is one in which the host breaks down at an extreme charge, by joining its anions with more holes than the parts bring or by further atoms leaving their sites, though most that have a milder charge's shape do count, as do most pairs with v_O at +2. Such states weren't searched in full. A state's energy is its cell's less the perfect cell's, with its electrons exchanged at the valence band's top and no reservoir for its atoms. Its nearest atoms are in Å from its middle. An atom's moment is the spin in its share of the cell, which can be a neighbour's dangling bond's. A small v is a vacancy.", "notes_with_values_in_HSE06_unless_they_name_another_method": [], "band_gap_eV": {"HSE06": 5.33, "PBE0": 6.08, "r2SCAN": 4.4}, "stable_charges_in_HSE06": [1], "charge_transition_levels": [], "states": [{"method": "HSE06", "charge": 1, "stable_for_fermi_levels_eV": [0.0, 5.33], "net_spin_μB": 0, "structure": "One F lies on a 6-fold site of O, with 2 Al at 2.02 Å and 2 La at 2.58 to 2.74 Å.", "energy_eV": {"HSE06": -244.111}, "of_which_Kumagai_Oba_correction_eV": 0.061, "nearest_atoms": ["F 0.00 0.00 0.00", "Al -0.21 -1.63 -1.18", "Al -0.21 1.66 1.14", "La 2.58 0.01 -0.02", "O 1.23 -0.90 -2.15", "O -1.42 0.61 2.14", "O 1.23 0.95 2.13", "O -1.42 -0.56 -2.16", "O -1.61 -2.12 -0.02", "O 1.03 -2.45 -0.02", "O 1.03 2.45 -0.04", "O -1.61 2.12 -0.04", "La -0.19 -1.58 2.23", "La -0.19 1.61 -2.26", "La -2.93 0.01 -0.02", "O 2.31 -1.52 2.15"]}], "search": {"charges_tried": [-1, 0, 1], "r2SCAN_relaxations_in_the_small_cell": 101, "r2SCAN_relaxations_in_the_main_cell": 3, "HSE06_relaxations": 1}, "host_crystal": {"lattice": "relaxed in r²SCAN", "primitive_cell_Å": ["-2.6840 1.5496 4.3700", "-2.6840 -1.5496 -4.3700", "0.0000 -3.0992 4.3700"], "atoms_Å": ["La -2.6840 -1.5496 -1.0925", "La -2.6840 -1.5496 5.4625", "Al 0.0000 0.0000 0.0000", "Al -2.6840 -1.5496 2.1850", "O -2.8458 0.0000 3.2775", "O -2.5221 -3.0992 1.0925", "O -3.9450 -2.4646 3.2775", "O -1.4229 -0.6346 1.0925", "O -1.2610 -2.1842 3.2775", "O -4.1069 -0.9150 1.0925"], "static_permittivity_in_r2SCAN_xx_yy_zz": [25.7, 25.7, 28.8], "supercells": {"small": {"atoms": 80, "nearest_image_Å": 10.7}, "main": {"atoms": 160, "nearest_image_Å": 13.1, "matrix": [[-1, 1, -1], [-1, 1, 3], [3, 1, -1]], "k_point": [0.23, -0.23, -0.25]}, "large": {"atoms": 330, "nearest_image_Å": 16.1}}}, "run_times": ["search of many r²SCAN relaxations, four at a time, in the small cell, 3 runs (80 atoms): 314 to 844 s each on 16 vCPUs (AMD EPYC).", "r²SCAN relaxation, in the main cell, 4 runs: 46 to 135 s each on 8 vCPUs (AMD EPYC).", "HSE06 band edges, in the primitive cell (10 atoms): 12 s on 32 vCPUs (AMD EPYC).", "r²SCAN band edges, in the primitive cell, 2 runs (10 atoms): 6 to 11 s each on 32 vCPUs (AMD EPYC).", "HSE06 relaxation, in the main cell, 2 runs: 6 s each on one H100.", "r²SCAN relaxation, in the large cell, 2 runs: 5 to 6 s each on one H100.", "PBE0 relaxation, in the main cell, 2 runs: 5 to 9 s each on one H100.", "PBE0 band edges, in the primitive cell (10 atoms): 12 s on 32 vCPUs (AMD EPYC)."]}